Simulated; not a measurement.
{"formula": "Ru2Si3", "space_group": "Pbcn", "property": "phonon spectrum", "method": {"name": "harmonic phonons by finite displacements in r²SCAN", "program": "The DFT code for the forces and phonopy 4.13 for the interpolation, with our own scripts for the force constants and sums", "known_error": "In our tests of r²SCAN on insulators without moments, the highest optical frequency at Γ, without any longitudinal shift, was typically 1.3% from the measured one (91 crystals) and the entropy at 298 K 1.2% (62), with nine in ten within about 6 and 4%, but one soft polar mode was 30% too low."}, "notes": ["The force constants are from frozen waves at 8 distinct wavevectors, on a superlattice that is at least 11 Å across.", "The LO–TO splitting is from Born charges and ε∞ found by perturbation theory with r²SCAN.", "The optical frequencies at Γ are without the shift of the longitudinal modes.", "The sums over the modes are given whether or not the crystal survives to each temperature, and leave out anharmonicity and thermal expansion.", "An instability between the calculated wavevectors could be missed, as could a weak one to a uniform strain.", "The Debye temperature is that of a Debye spectrum with the same mean frequency, and can lie far from the usual one, which rests on the sound waves.", "The dispersion's lines are in the reciprocal axes of the conventional cell, and run from Γ up to the wave that doubles the primitive cell. A point with * is interpolated, which is least sure for the lowest branches, and can make a real mode imaginary. At ζ = 0 the longitudinal modes have their shift for that direction. Only the lowest and the highest modes are listed, and … stands for the rest.", "Wavevectors q are in the reciprocal axes of the conventional cell.", "The remaining notes are on the crystal's structure and ground state.", "In an intermetallic compound, boride, carbide or silicide of a transition metal, the gap in r²SCAN can be too wide as well as too narrow."], "caution": "The crystal's structure or ground state is in some doubt; see the notes after the results.", "structure": {"cell": {"a": 11.084, "b": 8.946, "c": 5.536}, "sites": [["Ru", "4c", 0, 0.0399, 0.25], ["Ru", "4c", 0, 0.5761, 0.25], ["Ru", "8d", 0.2456, 0.1877, 0.2372], ["Si", "8d", 0.0739, 0.2062, 0.9428], ["Si", "8d", 0.1328, 0.3972, 0.3964], ["Si", "8d", 0.1792, 0.0631, 0.5869]], "relaxed_in": "r²SCAN", "starting_structure": "a calculated one from the Materials Project"}, "values": {"has_imaginary_modes": false, "highest_frequency_cm-1": 515, "optical_frequencies_at_gamma_cm-1": [75, 78, 84, 93, 95, 97, 101, 112, 121, 129, 129, 137, 140, 140, 151, 154, 158, 160, 164, 168, 170, 173, 186, 186, 189, 190, 191, 193, 198, 201, 201, 202, 204, 214, 214, 219, 219, 219, 220, 223, 224, 225, 229, 231, 234, 235, 235, 236, 240, 243, 247, 255, 256, 259, 261, 261, 261, 265, 270, 271, 273, 274, 285, 286, 286, 287, 290, 291, 294, 300, 303, 310, 312, 312, 314, 318, 318, 322, 322, 327, 336, 342, 343, 344, 349, 349, 350, 359, 364, 369, 372, 375, 376, 411, 416, 421, 423, 426, 426, 433, 435, 437, 439, 443, 446, 447, 448, 458, 462, 488, 488, 489, 489, 497, 498, 500, 513], "highest_longitudinal_frequency_at_gamma_cm-1": 515, "frequencies_at_zone_boundary_cm-1": {"q = (1/2, 0, 0)": [57, 57, 64, 64, 77, 77, 98, 98, 99, 99, 108, 108, 131, 131, 140, 140, 146, 146, 158, 158, 163, 163, 164, 164, 173, 173, 179, 179, 193, 193, 197, 197, 202, 202, 205, 205, 213, 213, 220, 220, 224, 224, 228, 228, 232, 232, 237, 237, 238, 238, 243, 243, 249, 249, 251, 251, 251, 251, 263, 263, 274, 274, 277, 277, 278, 278, 282, 282, 286, 286, 290, 290, 301, 301, 312, 312, 314, 314, 321, 321, 322, 322, 338, 338, 347, 347, 348, 348, 354, 354, 365, 365, 371, 371, 372, 372, 417, 417, 418, 418, 426, 426, 434, 434, 442, 442, 442, 442, 453, 453, 476, 476, 488, 488, 496, 496, 496, 496, 505, 505], "q = (0, 1/2, 0)": [63, 63, 79, 79, 89, 89, 93, 93, 113, 113, 120, 120, 127, 127, 128, 128, 136, 136, 144, 144, 163, 163, 168, 168, 169, 169, 190, 190, 195, 195, 200, 200, 201, 201, 212, 212, 218, 218, 219, 219, 225, 225, 227, 227, 231, 231, 234, 234, 237, 237, 243, 243, 246, 246, 251, 251, 255, 255, 262, 262, 267, 267, 273, 273, 277, 277, 285, 285, 286, 286, 289, 289, 300, 300, 313, 313, 317, 317, 318, 318, 320, 320, 331, 331, 331, 331, 349, 349, 355, 355, 362, 362, 367, 367, 382, 382, 414, 414, 425, 425, 434, 434, 436, 436, 442, 442, 444, 444, 454, 454, 457, 457, 491, 491, 493, 493, 503, 503, 513, 513], "q = (0, 0, 1/2)": [68, 68, 92, 92, 96, 96, 102, 102, 113, 113, 135, 135, 154, 154, 161, 161, 167, 167, 172, 172, 173, 173, 178, 178, 180, 180, 185, 185, 193, 193, 196, 196, 204, 204, 210, 210, 210, 210, 212, 212, 218, 218, 224, 224, 227, 227, 231, 231, 231, 231, 236, 236, 242, 242, 250, 250, 254, 254, 262, 262, 264, 264, 270, 270, 271, 271, 274, 274, 287, 287, 288, 288, 293, 293, 295, 295, 323, 323, 330, 330, 334, 334, 339, 339, 346, 346, 350, 350, 354, 354, 369, 369, 373, 373, 382, 382, 417, 417, 422, 422, 430, 430, 432, 432, 448, 448, 448, 448, 462, 462, 465, 465, 477, 477, 477, 477, 488, 488, 492, 492], "q = (1/2, 1/2, 0)": [74, 74, 79, 79, 86, 86, 100, 100, 102, 102, 109, 109, 119, 119, 132, 132, 137, 137, 151, 151, 160, 160, 171, 171, 180, 180, 181, 181, 194, 194, 196, 196, 208, 208, 208, 208, 214, 214, 215, 215, 224, 224, 229, 229, 232, 232, 237, 237, 238, 238, 245, 245, 248, 248, 249, 249, 256, 256, 262, 262, 270, 270, 276, 276, 276, 276, 284, 284, 285, 285, 289, 289, 301, 301, 314, 314, 314, 314, 316, 316, 324, 324, 325, 325, 335, 335, 352, 352, 354, 354, 362, 362, 373, 373, 377, 377, 418, 418, 419, 419, 436, 436, 437, 437, 442, 442, 444, 444, 453, 453, 458, 458, 494, 494, 495, 495, 503, 503, 505, 505], "q = (1/2, 1/2, 1/2)": [80, 80, 80, 80, 95, 95, 95, 95, 138, 138, 138, 138, 149, 149, 149, 149, 162, 162, 162, 162, 178, 178, 178, 178, 192, 192, 192, 192, 199, 199, 199, 199, 204, 204, 204, 204, 212, 212, 212, 212, 222, 222, 222, 222, 226, 226, 226, 226, 236, 236, 236, 236, 243, 243, 243, 243, 249, 249, 249, 249, 269, 269, 269, 269, 276, 276, 276, 276, 286, 286, 286, 286, 294, 294, 294, 294, 328, 328, 328, 328, 337, 337, 337, 337, 344, 344, 344, 344, 365, 365, 365, 365, 374, 374, 374, 374, 421, 421, 421, 421, 440, 440, 440, 440, 445, 445, 445, 445, 458, 458, 458, 458, 474, 474, 474, 474, 492, 492, 492, 492], "q = (0, 1/2, 1/2)": [81, 81, 81, 81, 93, 93, 93, 93, 137, 137, 137, 137, 148, 148, 148, 148, 170, 170, 170, 170, 177, 177, 177, 177, 188, 188, 188, 188, 195, 195, 195, 195, 208, 208, 208, 208, 210, 210, 210, 210, 219, 219, 219, 219, 229, 229, 229, 229, 235, 235, 235, 235, 243, 243, 243, 243, 257, 257, 257, 257, 267, 267, 267, 267, 274, 274, 274, 274, 286, 286, 286, 286, 296, 296, 296, 296, 330, 330, 330, 330, 337, 337, 337, 337, 343, 343, 343, 343, 362, 362, 362, 362, 376, 376, 376, 376, 421, 421, 421, 421, 441, 441, 441, 441, 444, 444, 444, 444, 456, 456, 456, 456, 477, 477, 477, 477, 491, 491, 491, 491], "q = (1/2, 0, 1/2)": [81, 81, 81, 81, 99, 99, 99, 99, 131, 131, 131, 131, 147, 147, 147, 147, 167, 167, 167, 167, 175, 175, 175, 175, 192, 192, 192, 192, 198, 198, 198, 198, 205, 205, 205, 205, 213, 213, 213, 213, 218, 218, 218, 218, 228, 228, 228, 228, 234, 234, 234, 234, 247, 247, 247, 247, 252, 252, 252, 252, 267, 267, 267, 267, 279, 279, 279, 279, 286, 286, 286, 286, 295, 295, 295, 295, 327, 327, 327, 327, 337, 337, 337, 337, 346, 346, 346, 346, 362, 362, 362, 362, 378, 378, 378, 378, 419, 419, 419, 419, 431, 431, 431, 431, 448, 448, 448, 448, 466, 466, 466, 466, 475, 475, 475, 475, 489, 489, 489, 489]}, "dispersion_cm-1": {"(ζ, 0, 0)": {"ζ = 0": [0, 0, 0, 75, 78, 84, 95, 97, 101, 103, 112, 129, 129, 133, 137, 140, 140, "…", 493, 497, 498, 500, 513], "ζ = 1/4*": [29, 34, 53, 75, 75, 82, 83, 95, 98, 106, 112, 121, 132, 135, 135, "…", 494, 498, 499, 500, 511], "ζ = 1/2": [57, 57, 64, 64, 77, 77, 98, 98, 99, 99, 108, 108, 131, 131, 140, 140, 146, 146, 158, 158, 163, 163, 164, 164, 173, 173, 179, 179, 193, 193, "…", 476, 476, 488, 488, 496, 496, 496, 496, 505, 505]}, "(0, ζ, 0)": {"ζ = 0": [0, 0, 0, 75, 78, 84, 93, 97, 101, 112, 121, 129, 129, 137, 140, 140, 150, "…", 497, 498, 500, 513, 515], "ζ = 1/4*": [41, 41, 70, 73, 77, 88, 91, 98, 100, 116, 118, 122, 129, 129, 132, 136, "…", 496, 501, 501, 513, 514], "ζ = 1/2": [63, 63, 79, 79, 89, 89, 93, 93, 113, 113, 120, 120, 127, 127, 128, 128, 136, 136, 144, 144, 163, 163, 168, 168, 169, 169, 190, 190, 195, 195, "…", 457, 457, 491, 491, 493, 493, 503, 503, 513, 513]}, "(0, 0, ζ)": {"ζ = 0": [0, 0, 0, 75, 78, 84, 93, 95, 101, 101, 112, 121, 129, 129, 140, 140, 141, "…", 489, 497, 500, 502, 513], "ζ = 1/4*": [54, 65, 72, 85, 91, 98, 99, 101, 107, 113, 114, 127, 133, 137, 143, "…", 491, 491, 494, 496, 503], "ζ = 1/2": [68, 68, 92, 92, 96, 96, 102, 102, 113, 113, 135, 135, 153, 153, 161, 161, 167, 167, 172, 172, 173, 173, 178, 178, 180, 180, 185, 185, 193, 193, "…", 465, 465, 477, 477, 477, 477, 488, 488, 492, 492]}}, "density_of_states": {"bin_width_cm-1": 40, "percent_of_modes": [0, 2, 6, 7, 11, 16, 13, 9, 11, 5, 7, 8, 6]}, "mean_frequency_cm-1": 279, "mean_frequency_by_element_cm-1": {"Ru": 223, "Si": 316}, "debye_temperature_of_the_mean_frequency_K": 535, "widest_gap_cm-1": 28, "branch_groups": [{"branches": 96, "range_cm-1": [0, 383], "kinetic_energy_percent": {"Si": 52, "Ru": 48}}, {"branches": 24, "range_cm-1": [411, 515], "kinetic_energy_percent": {"Si": 90}}], "zero_point_energy_meV_per_atom": 51.8, "vibrational_free_energy_meV_per_atom": {"50 K": 52, "100 K": 50, "200 K": 40, "298 K": 22, "600 K": -75, "1000 K": -261}, "vibrational_entropy_J_per_K_mol_atoms": {"50 K": 1.0, "100 K": 4.8, "200 K": 14.3, "298 K": 22.1, "600 K": 38.1, "1000 K": 50.5}, "isochoric_heat_capacity_J_per_K_mol_atoms": {"50 K": 2.6, "100 K": 9.2, "200 K": 17.8, "298 K": 21.2, "600 K": 23.9, "1000 K": 24.6}, "isochoric_specific_heat_at_298_K_J_per_g_K": 0.37, "mean_on_site_force_constant_N_per_m": {"Ru": 335, "Si": 189}, "rms_displacement_along_one_axis_at_298_K_Å": {"Ru": 0.05, "Si": 0.081}, "rms_displacement_along_one_axis_at_0_K_Å": {"Ru": 0.029, "Si": 0.049}, "rms_displacement_by_axis_at_298_K_Å": {"Ru": {"a": 0.05, "b": 0.052, "c": 0.048}, "Si": {"a": 0.085, "b": 0.088, "c": 0.069}}}, "measured": ["Measured on Ru2Si3 (phase not stated): Debye temperature 435 K (1.5 to 5 K)."], "ground_state": {"method": "r²SCAN", "program": "dft", "energy_above_hull_meV_per_atom": 0, "magnetic_order": "none"}, "notes_on_the_results": {"notes": ["The zone's boundary is listed only where a wave doubles the cell. The softest mode there has 71% of its kinetic energy on Ru and 29% on Si, and moves the atoms mostly along c.", "The remaining notes are on the crystal's structure and ground state.", "Learned potentials relaxed some other structures of this formula and put them higher, and DFT didn't calculate them, so one may still be lower."]}, "run_times": {"this_property": ["r²SCAN single point, 140 runs: from 46 s (40 atoms, 128 k-points) to 7.6 min (80 atoms, 64 k-points) on 16 vCPUs, summing to 6.7 h.", "r²SCAN DFPT permittivity and Born charges with their ground state (40 atoms, 90 k-points, further k-points of its own for the field's response): 7.2 min on 16 vCPUs (AMD EPYC).", "phonopy, phonon spectrum and thermal properties from given force constants (40 atoms): 8 s on 4 vCPUs (AMD EPYC).", "phonopy, phonon density of states from given force constants (40 atoms): 4 s on 4 vCPUs (AMD EPYC).", "phonopy, phonon dispersion from given force constants (40 atoms): 3 s on 4 vCPUs (AMD EPYC).", "Together these used 109 vCPU-hours."]}}